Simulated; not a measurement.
{"formula": "SrCrF4", "space_group": "I4/mcm", "property": "infrared spectrum", "method": {"name": "r²SCAN+U (U = 1 eV on Cr), from the harmonic vibrations at Γ and the Born charges, with those charges from Berry phases, and with the electronic permittivity in HSE06", "program": "dft", "known_error": "In our tests of r²SCAN on 200 measured infrared and Raman lines of 41 crystals, half of the frequencies were within 1.6% and nine in ten within 7%, soft ones worst, but no intensity was compared with a measurement; none of those tests was on a magnet."}, "notes": ["In our tests HSE06's electronic permittivity was 5% below the measured one in MnO, and 7 to 25% below PBEsol+U's in four oxides.", "By symmetry, the optical modes are 2A1g + B1g + 2B2g + 4Eg, seen in Raman spectra alone; 3A2u + 5Eu, seen in infrared spectra alone; and A1u + 2A2g + 3B1u + B2u, seen in neither.", "Only a few kinds of bond are examined in naming a mode's motion, so it may also stretch others.", "The lines are at their harmonic, transverse frequencies. Stability away from Γ wasn't calculated. Intensities are areas, averaged over directions and for a mole of the formula as it's written. A relative one has the largest as 100, and is null where symmetry forbids the line. Brackets give the direction of the field that is absorbed. Only the main shares of the kinetic energy are given.", "The remaining notes are on the crystal's structure and ground state.", "In our tests on five chlorides and bromides, the gap in r²SCAN with a U was up to 1.5 eV too narrow. We have tested no fluoride, whose gap may be several eV too narrow.", "r²SCAN+U can choose the wrong magnetic order, or give one to a crystal that really has none."], "caution": "Some of these results are doubtful; see the notes after them.", "values": {"infrared_active_lines": 8, "strongest_line_cm-1": 467, "its_intensity_km_per_mol": 363, "total_intensity_km_per_mol": 1340, "highest_polar_longitudinal_frequency_cm-1": 570, "lines": [{"frequency_cm-1": 86, "symmetry": "Eg", "relative_intensity": null, "raman_active": true, "kinetic_energy": "F 96%", "motion": "turns CrF₄ groups"}, {"frequency_cm-1": 108, "symmetry": "Eu (⊥ c)", "relative_intensity": 26, "raman_active": false, "kinetic_energy": "Cr 63%, F 37%", "motion": "shifts CrF₄ groups"}, {"frequency_cm-1": 112, "symmetry": "B1u", "relative_intensity": null, "raman_active": false, "kinetic_energy": "F 60%, Cr 40%", "motion": "shifts CrF₄ groups"}, {"frequency_cm-1": 116, "symmetry": "A2g", "relative_intensity": null, "raman_active": false, "kinetic_energy": "Sr 91%"}, {"frequency_cm-1": 152, "symmetry": "Eu (⊥ c)", "relative_intensity": 17, "raman_active": false, "kinetic_energy": "Sr 48%, Cr 37%"}, {"frequency_cm-1": 166, "symmetry": "A2u (∥ c)", "relative_intensity": 22, "raman_active": false, "kinetic_energy": "F 86%", "motion": "bends CrF₄ groups"}, {"frequency_cm-1": 180, "symmetry": "Eg", "relative_intensity": null, "raman_active": true, "kinetic_energy": "Sr 95%"}, {"frequency_cm-1": 200, "symmetry": "B1g", "relative_intensity": null, "raman_active": true, "kinetic_energy": "F 100%", "motion": "turns CrF₄ groups"}, {"frequency_cm-1": 214, "symmetry": "B2u", "relative_intensity": null, "raman_active": false, "kinetic_energy": "F 100%", "motion": "bends CrF₄ groups"}, {"frequency_cm-1": 215, "symmetry": "A2u (∥ c)", "relative_intensity": 18, "raman_active": false, "kinetic_energy": "Sr 49%, Cr 26%, F 26%"}, {"frequency_cm-1": 216, "symmetry": "A1g", "relative_intensity": null, "raman_active": true, "kinetic_energy": "F 100%", "motion": "bends CrF₄ groups"}, {"frequency_cm-1": 220, "symmetry": "B2g", "relative_intensity": null, "raman_active": true, "kinetic_energy": "F 100%", "motion": "bends CrF₄ groups"}, {"frequency_cm-1": 234, "symmetry": "Eu (⊥ c)", "relative_intensity": 21, "raman_active": false, "kinetic_energy": "F 72%, Cr 28%", "motion": "bends CrF₄ groups"}, {"frequency_cm-1": 235, "symmetry": "Eg", "relative_intensity": null, "raman_active": true, "kinetic_energy": "F 99%", "motion": "turns CrF₄ groups"}, {"frequency_cm-1": 256, "symmetry": "B1u", "relative_intensity": null, "raman_active": false, "kinetic_energy": "F 79%, Cr 21%", "motion": "bends CrF₄ groups"}, {"frequency_cm-1": 268, "symmetry": "A2g", "relative_intensity": null, "raman_active": false, "kinetic_energy": "F 91%", "motion": "turns CrF₄ groups"}, {"frequency_cm-1": 282, "symmetry": "Eu (⊥ c)", "relative_intensity": 76, "raman_active": false, "kinetic_energy": "F 83%", "motion": "bends CrF₄ groups"}, {"frequency_cm-1": 317, "symmetry": "A1u", "relative_intensity": null, "raman_active": false, "kinetic_energy": "F 100%", "motion": "bends CrF₄ groups"}, {"frequency_cm-1": 404, "symmetry": "Eg", "relative_intensity": null, "raman_active": true, "kinetic_energy": "F 100%", "motion": "stretches Cr–F antisymmetrically"}, {"frequency_cm-1": 460, "symmetry": "B1u", "relative_intensity": null, "raman_active": false, "kinetic_energy": "F 61%, Cr 39%", "motion": "stretches Cr–F antisymmetrically"}, {"frequency_cm-1": 467, "symmetry": "A2u (∥ c)", "relative_intensity": 100, "raman_active": false, "kinetic_energy": "F 53%, Cr 47%", "motion": "stretches Cr–F antisymmetrically"}, {"frequency_cm-1": 468, "symmetry": "Eu (⊥ c)", "relative_intensity": 89, "raman_active": false, "kinetic_energy": "F 58%, Cr 42%", "motion": "stretches Cr–F antisymmetrically"}, {"frequency_cm-1": 472, "symmetry": "A1g", "relative_intensity": null, "raman_active": true, "kinetic_energy": "F 100%", "motion": "stretches Cr–F symmetrically"}, {"frequency_cm-1": 475, "symmetry": "B2g", "relative_intensity": null, "raman_active": true, "kinetic_energy": "F 100%", "motion": "stretches Cr–F symmetrically"}]}, "structure": {"cell": {"a": 5.688, "c": 10.876}, "sites": [["Sr", "4a", 0, 0, 0.25], ["Cr", "4d", 0, 0.5, 0], ["F", "16l", 0.176, 0.676, 0.126]], "relaxed_in": "r²SCAN+U (U = 1 eV on Cr)", "starting_structure": "a measured one from the Crystallography Open Database"}, "ground_state": {"method": "r²SCAN+U", "program": "dft", "energy_above_hull_meV_per_atom": 0, "magnetic_order": "ferromagnetic", "kind_of_order_is_decided_in_this_method": false}, "notes_on_the_results": {"notes": ["The second strongest line, at 468 cm⁻¹, is 89% as strong as the strongest, so a small error could make them change places.", "The Born charges, as means over directions and each element's atoms, are 2.48 for Sr, 2.11 for Cr and −1.15 for F. A line's dipole needn't follow from the mean Born charges, since their principal values run from 1.43 to 2.46 for Cr and from −1.58 to −0.85 for F.", "The remaining notes are on the crystal's structure and ground state.", "Learned potentials relaxed some other structures of this formula and put them higher, and DFT didn't calculate them, so one may still be lower.", "The lowest calculated mixture of competing phases rests on the fitted energy of Cr, with which that metal's compounds are usually off by 0.1 eV for each of its atoms, and seldom by over 0.3. Alloys and other metal-rich compounds of Cr are left out in r²SCAN+U, and one of them might lower the mixture.", "The magnetic order is undecided, since the lowest states are too close to rank with confidence.", "The gap depends on the order: in r²SCAN+U and on the same k-points, another state, with opposed spins and no net moment, has a gap that is 0.18 eV wider."]}, "run_times": {"this_property": ["r²SCAN+U finite-difference Γ-point phonons with their ground state (12 atoms, 75 k-points, spin-polarised): 3.0 min on 16 vCPUs (AMD EPYC).", "r²SCAN+U single point with Berry-phase polarisation, 9 runs (12 atoms, 4×4×4 k-mesh, spin-polarised): 41 to 84 s each on 4 vCPUs (AMD EPYC), summing to 10 min.", "HSE06 single point (12 atoms, 16 k-points, spin-polarised): 30 s on 16 vCPUs (AMD EPYC).", "HSE06 DFPT permittivity and Born charges with their ground state (12 atoms, 16 k-points, spin-polarised): 3.1 min on 16 vCPUs (AMD EPYC).", "Together these used 2.4 vCPU-hours."]}}